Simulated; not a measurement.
{"material": "amorphous SiO₂/largely crystalline HfO₂ with an oxide layer of 75% Ta and 25% Ca", "family": "dipole layers between amorphous silica and largely crystalline hafnia", "design": {"dopant": "Ca", "codopant": "Ta", "share": 75}, "added_cations_1e14_per_cm2": {"Ca": 1.81, "Ta": 5.44}, "method": "Learned potentials made this structure. NEP89 quenched the two films, and PET-MAD relaxed them, and then, with every mass set to 25 u, melted the middle of the stack at 5000 K, held it at 3200 K for 4.5 ps, cooled it to 1400 K in 9 ps and then to 100 K, and relaxed it. r²SCAN at 500 eV (PAW, Γ point, dipole correction) then relaxed it for up to 12 steps, towards 0.12 eV/Å. Atoms tagged 0 stayed where the potentials put them, and those tagged 2 moved as one body. The undoped stacks' and crystalline oxides' values were calculated beforehand in the DFT code, with the same PAW files. A threshold shift is the vacuum step of a blank, which is the same stack with a layer of HfO₂, less this stack's.", "check_against_measurements": "This method missed its check: for six elements, differences between mean shifts were 0.32 V off, where 0.25 was allowed and predicting no change gives 0.44. That supports a large change's direction, and not its size. The other quantities are unchecked. No measured shift was compared for Ca.", "limits": "There is no silicon channel, gate metal or fixed charge, and the layer was put at the interface by hand. The potentials have no explicit long-range electrostatics. PET-MAD's energies favour large dipoles more than r²SCAN's do, so it probably exaggerates differences between layers. The slab's free faces can set its gap. The melt's height is fixed by an assumed volume for each oxide, which the added thickness mostly repeats.", "note": "This is one small glass. Its step scatters from glass to glass by 0.6 to 1.2 V, depending on the layer, so only the mean of many is a prediction. A state's shares are as the DFT code divides it among the atoms, and another division would give other shares.", "zero_of_the_shifts": "The blank only adds HfO₂ to HfO₂, which should shift nothing, yet its vacuum step lies 0.26 ± 0.05 V from that of the stack with no layer, for an unknown cause. So the zero of these shifts is unsure by about that much, and those from the blank were mostly more negative than the measured ones.", "threshold_shift_of_all_cells_V": {"mean": -0.268, "standard_error": 0.07, "cells": 128, "mean_from_the_stack_with_no_layer": -0.003}, "r2SCAN": {"vacuum_step_hafnia_less_silica_eV": -1.849, "slab_gap_eV": 2.478, "highest_filled_state_shares": {"Si": 0.03, "O": 0.92, "Hf": 0.01, "Ta": 0.0, "Ca": 0.04}, "lowest_empty_state_shares": {"Si": 0.0, "O": 0.38, "Hf": 0.07, "Ta": 0.55, "Ca": 0.0}, "threshold_shift_V": 0.608, "largest_force_left_eV_per_angstrom": 0.05, "dopants": {"Ca": {"effective_coordination_number": 4.85, "oxygen_bond_angstrom": 2.365, "share_of_its_oxygens_on_Si": 0.67, "share_of_its_oxygens_on_Hf": 0.42}, "Ta": {"effective_coordination_number": 5.33, "oxygen_bond_angstrom": 1.955, "share_of_its_oxygens_on_Si": 0.34, "share_of_its_oxygens_on_Hf": 0.52}}, "Si_O_Si_bridges": 39, "oxygens_on_one_Si": 19, "O_O_bonds": 0}, "structure_from_the_learned_potentials": {"cell_angstrom": [10.5, 10.5, 29.0], "elements": "Si Si O O O O Si Si O Si Si Si O O Si O O O O O Si Si Si O Si Si O O Si Si O Si O O O O O Si Si O O O O O O O O O O O Si O Si O O O Si O O O Si O O O O O O O O Si Si O O O O O Hf Hf Hf O O O Hf O O O O O Hf O Hf O Hf O O O O Hf O O Hf O Hf Hf Hf O O Hf Hf O Hf O O O O O Hf O O O O O Hf Hf Hf O Hf O Hf O O O O O O Hf O O O O O Hf O Hf O O Ta O O O Ta Ca Ta O Ca O O O Ta O O Ta O O O O O Ta O", "tags": "1110111010001000001010101001111100010000111001100100101001011110011001011121111112121222212121211222122211121122221211122121211222111122222211211111111111111111111111111", "positions_angstrom": [[1.356, 1.469, 11.17], [8.197, 0.975, 9.104], [1.869, 5.821, 9.538], [2.651, 1.291, 7.116], [3.238, 8.209, 13.843], [6.183, 5.342, 14.761], [4.118, 8.498, 12.381], [8.625, 1.405, 6.006], [6.16, 9.594, 20.231], [2.862, 2.906, 7.046], [1.826, 6.92, 8.399], [10.411, 3.842, 5.956], [5.493, 7.74, 12.197], [6.499, 3.457, 7.28], [7.624, 4.631, 7.324], [4.256, 3.054, 6.125], [7.015, 5.874, 6.5], [8.949, 10.359, 5.584], [8.578, 9.125, 12.322], [7.37, 8.236, 5.458], [10.169, 1.138, 15.419], [3.783, 0.12, 7.153], [3.258, 3.171, 10.076], [3.461, 9.398, 6.122], [8.293, 7.734, 11.522], [7.291, 8.768, 8.664], [8.755, 1.414, 7.649], [4.859, 9.962, 13.069], [10.133, 5.465, 11.87], [7.996, 3.963, 10.184], [9.364, 4.348, 10.957], [2.462, 5.741, 11.039], [2.096, 7.242, 5.253], [6.136, 8.044, 7.774], [7.091, 1.838, 5.52], [3.238, 6.918, 11.729], [9.135, 4.276, 6.869], [0.604, 6.722, 5.74], [6.324, 7.329, 6.31], [3.176, 3.6, 8.505], [9.243, 2.176, 16.252], [10.374, 1.637, 11.763], [7.848, 2.429, 9.729], [7.843, 4.937, 8.887], [9.776, 2.42, 5.374], [7.558, 7.996, 10.091], [1.707, 8.361, 9.178], [1.421, 3.504, 6.539], [3.222, 7.095, 7.576], [6.817, 4.062, 11.353], [3.409, 7.758, 6.098], [8.639, 8.682, 7.705], [6.85, 3.047, 12.699], [4.869, 7.239, 5.589], [3.414, 9.372, 11.144], [10.0, 7.893, 5.475], [8.78, 8.806, 6.056], [2.261, 1.273, 12.481], [7.026, 10.352, 8.912], [4.207, 2.007, 10.64], [2.779, 1.892, 15.669], [5.32, 2.901, 13.156], [1.699, 2.836, 10.393], [5.224, 0.85, 6.929], [3.758, 9.966, 8.614], [1.214, 5.241, 11.917], [3.605, 4.543, 10.937], [0.204, 5.249, 5.12], [0.657, 6.54, 7.358], [2.621, 9.588, 9.751], [5.748, 2.313, 6.408], [9.05, 0.219, 10.24], [2.989, 9.044, 16.484], [6.204, 2.59, 20.057], [7.917, 2.54, 23.875], [8.607, 6.812, 15.559], [7.381, 6.131, 18.629], [4.907, 4.257, 19.704], [4.593, 7.939, 19.791], [8.638, 7.702, 18.094], [3.384, 4.274, 18.192], [2.667, 6.044, 23.869], [10.045, 7.875, 19.754], [10.358, 2.542, 23.818], [0.815, 0.861, 18.401], [7.919, 6.038, 23.87], [2.66, 9.543, 23.872], [10.312, 7.795, 21.861], [9.063, 7.791, 23.448], [0.918, 9.48, 20.185], [6.476, 9.539, 22.348], [0.92, 2.542, 20.293], [9.064, 0.788, 23.45], [0.97, 6.15, 20.087], [7.589, 4.286, 22.058], [7.856, 3.731, 13.741], [8.288, 0.706, 18.344], [3.81, 0.791, 23.448], [5.062, 0.79, 21.863], [7.592, 0.787, 22.062], [4.958, 4.461, 16.14], [5.063, 7.789, 21.861], [3.81, 7.792, 23.445], [3.813, 4.292, 23.449], [9.879, 0.789, 19.792], [3.69, 2.383, 19.79], [8.496, 4.506, 18.082], [1.227, 6.044, 22.342], [7.9, 2.607, 17.602], [2.824, 7.758, 18.755], [6.477, 6.038, 22.347], [7.59, 7.791, 22.06], [5.062, 4.29, 21.865], [10.314, 0.791, 21.862], [8.787, 9.459, 19.873], [10.359, 6.043, 23.815], [4.195, 1.245, 12.599], [5.78, 5.025, 17.97], [3.775, 5.978, 19.982], [2.34, 7.795, 22.054], [2.342, 0.794, 22.056], [0.588, 7.801, 15.215], [6.476, 2.537, 22.348], [2.076, 2.572, 18.625], [1.224, 9.544, 22.342], [8.95, 2.596, 19.667], [5.091, 0.848, 19.708], [10.354, 9.544, 23.817], [1.227, 2.543, 22.344], [2.665, 2.543, 23.874], [7.773, 9.289, 16.457], [3.313, 3.419, 15.65], [8.928, 6.109, 20.038], [3.636, 9.893, 19.558], [5.101, 9.539, 23.815], [9.064, 4.288, 23.445], [5.107, 2.539, 23.822], [5.109, 6.043, 23.821], [7.912, 9.54, 23.88], [2.341, 4.293, 22.058], [2.955, 1.28, 17.222], [9.922, 4.32, 19.758], [10.313, 4.289, 21.859], [2.067, 9.689, 18.27], [1.549, 0.264, 10.089], [7.599, 6.656, 12.618], [9.666, 8.35, 16.345], [1.727, 6.315, 16.924], [6.046, 7.832, 18.384], [9.696, 6.93, 11.262], [8.931, 0.509, 12.18], [5.196, 5.658, 12.343], [7.339, 9.498, 18.3], [3.939, 6.291, 15.755], [5.002, 9.959, 15.467], [0.897, 4.252, 18.384], [10.229, 10.154, 16.111], [0.405, 8.407, 17.9], [2.251, 5.848, 18.61], [7.362, 1.533, 12.296], [9.474, 0.765, 13.998], [2.55, 7.521, 15.47], [1.177, 1.757, 15.339], [9.76, 5.401, 13.439], [6.234, 2.887, 16.614], [3.749, 1.071, 14.698], [5.81, 0.125, 17.901], [8.011, 5.675, 14.175], [6.28, 5.896, 20.276]]}, "structure_after_r2SCAN": {"cell_angstrom": [10.5, 10.5, 29.0], "elements": "Si Si O O O O Si Si O Si Si Si O O Si O O O O O Si Si Si O Si Si O O Si Si O Si O O O O O Si Si O O O O O O O O O O O Si O Si O O O Si O O O Si O O O O O O O O Si Si O O O O O Hf Hf Hf O O O Hf O O O O O Hf O Hf O Hf O O O O Hf O O Hf O Hf Hf Hf O O Hf Hf O Hf O O O O O Hf O O O O O Hf Hf Hf O Hf O Hf O O O O O O Hf O O O O O Hf O Hf O O Ta O O O Ta Ca Ta O Ca O O O Ta O O Ta O O O O O Ta O", "tags": "1110111010001000001010101001111100010000111001100100101001011110011001011121111112121222212121211222122211121122221211122121211222111122222211211111111111111111111111111", "positions_angstrom": [[1.315, 1.459, 11.128], [8.2, 0.967, 9.088], [1.836, 5.813, 9.532], [2.651, 1.291, 7.116], [3.154, 8.309, 13.676], [6.012, 5.418, 14.484], [4.104, 8.519, 12.262], [8.625, 1.405, 6.006], [5.878, 9.738, 19.94], [2.862, 2.906, 7.046], [1.826, 6.92, 8.399], [10.411, 3.842, 5.956], [5.484, 7.782, 12.043], [6.499, 3.457, 7.28], [7.624, 4.631, 7.324], [4.256, 3.054, 6.125], [7.015, 5.874, 6.5], [8.949, 10.359, 5.584], [8.572, 9.106, 12.308], [7.37, 8.236, 5.458], [10.051, 1.239, 15.298], [3.783, 0.12, 7.153], [3.23, 3.163, 10.064], [3.461, 9.398, 6.122], [8.315, 7.73, 11.479], [7.291, 8.768, 8.664], [8.755, 1.414, 7.649], [4.887, 9.96, 12.969], [10.125, 5.462, 11.855], [8.009, 3.956, 10.171], [9.379, 4.338, 10.939], [2.436, 5.733, 11.023], [2.096, 7.242, 5.253], [6.136, 8.044, 7.774], [7.091, 1.838, 5.52], [3.23, 6.937, 11.643], [9.135, 4.276, 6.869], [0.604, 6.722, 5.74], [6.324, 7.329, 6.31], [3.176, 3.6, 8.505], [9.18, 2.355, 16.079], [10.333, 1.614, 11.726], [7.874, 2.421, 9.726], [7.843, 4.937, 8.887], [9.776, 2.42, 5.374], [7.576, 7.978, 10.062], [1.68, 8.366, 9.152], [1.421, 3.504, 6.539], [3.222, 7.095, 7.576], [6.816, 4.05, 11.325], [3.409, 7.758, 6.098], [8.639, 8.682, 7.705], [6.789, 3.027, 12.666], [4.869, 7.239, 5.589], [3.359, 9.415, 11.098], [10.0, 7.893, 5.475], [8.78, 8.806, 6.056], [2.238, 1.242, 12.422], [7.026, 10.352, 8.912], [4.192, 1.999, 10.595], [2.687, 1.858, 15.514], [5.256, 2.898, 13.116], [1.67, 2.844, 10.385], [5.224, 0.85, 6.929], [3.758, 9.966, 8.614], [1.21, 5.259, 11.945], [3.569, 4.532, 10.929], [0.204, 5.249, 5.12], [0.657, 6.54, 7.358], [2.579, 9.609, 9.7], [5.748, 2.313, 6.408], [9.072, 0.182, 10.186], [2.736, 9.1, 16.258], [5.899, 2.728, 19.783], [7.597, 2.7, 23.585], [8.417, 6.836, 15.46], [7.092, 6.283, 18.339], [4.611, 4.396, 19.415], [4.327, 8.044, 19.499], [8.341, 7.87, 17.869], [3.09, 4.401, 17.931], [2.347, 6.204, 23.579], [9.738, 8.014, 19.492], [10.038, 2.702, 23.528], [0.549, 1.0, 18.148], [7.599, 6.198, 23.58], [2.34, 9.703, 23.583], [9.992, 7.955, 21.572], [8.743, 7.951, 23.158], [0.613, 9.628, 19.906], [6.156, 9.699, 22.058], [0.618, 2.71, 20.005], [8.744, 0.948, 23.16], [0.653, 6.289, 19.804], [7.269, 4.446, 21.769], [7.78, 3.698, 13.737], [8.03, 0.846, 18.044], [3.49, 0.951, 23.158], [4.742, 0.95, 21.574], [7.272, 0.947, 21.772], [4.764, 4.55, 15.844], [4.743, 7.949, 21.571], [3.49, 7.952, 23.155], [3.493, 4.452, 23.16], [9.594, 0.93, 19.507], [3.388, 2.53, 19.537], [8.246, 4.68, 17.796], [0.907, 6.204, 22.052], [7.726, 2.756, 17.327], [2.554, 7.877, 18.502], [6.157, 6.198, 22.057], [7.27, 7.951, 21.77], [4.742, 4.45, 21.575], [9.994, 0.951, 21.572], [8.49, 9.615, 19.614], [10.039, 6.203, 23.525], [4.174, 1.223, 12.534], [5.5, 5.159, 17.689], [3.462, 6.093, 19.719], [2.02, 7.955, 21.764], [2.022, 0.954, 21.767], [0.352, 7.98, 14.943], [6.156, 2.697, 22.058], [1.792, 2.708, 18.355], [0.904, 9.704, 22.053], [8.665, 2.749, 19.372], [4.777, 0.985, 19.398], [10.034, 9.704, 23.528], [0.907, 2.703, 22.055], [2.345, 2.703, 23.584], [7.51, 9.392, 16.183], [3.165, 3.399, 15.465], [8.606, 6.252, 19.778], [3.36, 10.002, 19.305], [4.781, 9.699, 23.526], [8.744, 4.448, 23.156], [4.787, 2.699, 23.532], [4.789, 6.203, 23.531], [7.592, 9.7, 23.591], [2.021, 4.453, 21.769], [2.767, 1.301, 17.096], [9.635, 4.485, 19.464], [9.993, 4.449, 21.57], [1.807, 9.812, 18.007], [1.505, 0.284, 10.017], [7.57, 6.632, 12.509], [9.438, 8.459, 16.121], [1.463, 6.415, 16.627], [5.749, 7.982, 18.057], [9.721, 6.93, 11.24], [8.865, 0.502, 12.105], [5.225, 5.703, 12.14], [7.076, 9.646, 18.039], [3.707, 6.36, 15.52], [4.932, 9.798, 15.28], [0.613, 4.394, 18.1], [10.012, 10.274, 16.03], [0.155, 8.452, 17.666], [1.96, 5.976, 18.332], [7.277, 1.521, 12.215], [9.336, 0.831, 13.91], [2.311, 7.606, 15.22], [1.088, 1.739, 15.17], [9.694, 5.398, 13.412], [6.067, 3.035, 16.36], [3.704, 1.014, 14.622], [5.538, 0.241, 17.62], [7.921, 5.655, 14.075], [5.953, 6.099, 19.976]]}, "run_times": ["melt and quench of 2 cells with the learned potential PET-MAD, 64 runs (169 atoms): 2,121 to 4,996 s each on 4 vCPUs (AMD EPYC, Intel Xeon).", "r²SCAN relaxation, 128 runs (169 atoms): 104 to 1,045 s each on 16 vCPUs (AMD EPYC, Intel Xeon).", "HSE06 single point, 4 runs (169 atoms): 406 to 755 s each on 16 vCPUs (AMD EPYC)."]}